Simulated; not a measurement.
{"formula": "Si2SeS3", "space_group": "Cm", "property": "point defect", "of": {"defect": "interstitial Se"}, "method": {"name": "r²SCAN+rVV10 supercell at one k-point, searched from several starting structures in PBEsol, corrected for its size, and set against HSE06's band edges", "program": "VASP 6.6.1, with our DFT code for the band edges and the permittivity, and pydefect 0.10.1 for the correction", "known_error": "This sort of defect wasn't checked systematically, but donors' levels deeper than 0.1 eV were 0.4 eV from measured ones on average, and anion vacancies' 0.6 eV; formation energies were 0.5 eV off for Schottky and Frenkel pairs, nearly all in halides, and a like calculation of neutral oxygen vacancies was 0.8 eV off."}, "notes": ["Charges from +2 to −2 were calculated, in a supercell of 48 atoms whose images lie 11.2 Å apart. There, at one mean-value k-point, away from Γ, VASP relaxed 21 defect structures with PBEsol, and then, with r²SCAN+rVV10, the best at each charge that the defect held. A relaxation stops, often at its first step in the second functional, once it is predicted to gain under 4 meV more in the first or 8 meV in the second, and that gain is counted. One that runs out of steps may have up to 50 meV left. The size correction (after Kumagai and Oba) uses a static permittivity of 3.7 to 8.0 by axis.", "Each charge's spin was chosen at a k-point that splits degenerate levels, and in PBEsol unless another came close there, so a higher one may be the true one. Only its likeliest places were calculated, so a lower one may have been missed. Only the nearest neighbours are listed, so longer bonds may be left out.", "The remaining notes are on the crystal's structure and ground state.", "The gap in r²SCAN+rVV10 is typically 20 to 30% too narrow, by our tests."], "caution": "Some of these results are doubtful; see the notes after them.", "structure": {"cell": {"a": 11.173, "b": 5.597, "c": 5.618, "beta": 119.97}, "sites": [["Si", "4b", 0, 0.2472, 0], ["Se", "2a", 0.3722, 0, 0.6461], ["S", "2a", 0.1181, 0, 0.9115], ["S", "2a", 0.6164, 0, 0.3186], ["S", "2a", 0.8865, 0, 0.1012]], "relaxed_in": "r²SCAN+rVV10", "starting_structure": "a calculated one from the Open Quantum Materials Database"}, "values": {"stable_charges": null, "transition_levels": null, "formation_energy_with_fermi_level_at_valence_band_top_eV": null, "formation_energy_with_fermi_level_in_mid_gap_eV": null}, "ground_state": {"method": "r²SCAN+rVV10", "program": "our DFT code", "energy_above_hull_meV_per_atom": 13, "magnetic_order": "none"}, "notes_on_the_results": {"notes": ["The band edges are HSE06's, by our DFT code, 3.5 eV apart. Aligned by the mean electrostatic potential, HSE06's valence-band top lies 0.41 eV below r²SCAN+rVV10's, and its conduction-band bottom 0.29 eV above r²SCAN+rVV10's, whose gap is 2.79 eV with the supercell's settings. Unless it is said below, a deep level stays put while those edges move, so its depth changes by that edge's shift.", "The defect's levels aren't settled, since at a charge of +2, 0 and −2 the whole cell rearranged. Started from the same rearrangement, the perfect supercell gains nothing that matters in PBEsol, so the rearrangement is the defect's own, and reaches too far for this cell.", "The study goes on without counting those runs of the defect, so none of the numbers below is settled. That leaves no calculated state at a charge of −2, though one there may be stable. It may lie far lower, so any formation energy below may be far too high, and any charge beyond those that were calculated is a guess. As the Fermi level rises through the gap, the defect's charge goes from +1 to 0, then −1. (+1/0) lies 1.49 eV above the valence-band top and 2.00 eV below the conduction-band bottom. (0/−1) lies 2.63 eV above the valence-band top and 0.86 eV below the conduction-band bottom.", "At a charge of −1, with one unpaired electron and 88% of the atoms' spin on two Se, it has 2 Si at 2.44 to 2.48 Å and 1 Se at 2.89 Å. At a charge of 0, it has 1 S at 2.53 Å, 2 Si at 2.59 to 2.67 Å and 1 Se at 2.61 Å. At a charge of +1, with one unpaired electron and 64% of the atoms' spin on two Se, it has 1 Se at 2.26 Å and 1 Si at 2.29 Å, and one Se atom has moved 1.1 Å away from it.", "Formation energy, not settled: 2.15 eV with the Fermi level in mid-gap (0.67 eV at the valence-band top and 1.29 eV at the conduction-band bottom), under the conditions of growth that favour the defect most, with a chemical potential, counted from the element at 0 K, of 0.00 eV for Se, in equilibrium with elemental Se. Under the conditions that favour it least, it costs 0.76 eV more. These energies put the crystal 13 meV per atom above its competing phases of other formulas, which is within the functional's error, so it is taken as level with them, which narrows the chemical potentials' range or fixes them.", "At a charge of +1 the defect can capture an electron from the conduction-band bottom, which frees 2.00 eV. Its luminescence isn't settled, since with the atoms held the charge of 0 came out below its relaxed state, so these numbers are only for information. The relaxation is −0.85 eV within the cell, and −0.77 eV with the correction for its size, which would put the emission's peak at 2.77 eV.", "At a charge of +2, 0 and −2 at least one starting structure didn't settle, or rearranged the whole cell, and is left out.", "These further numbers aren't settled. States at a charge of +2, 0 and −2 aren't counted, since the whole cell rearranged. If they are counted, then by r²SCAN+rVV10's own states, at +2, +1, 0, −1 and −2, (+1/0) lies 0.34 eV above the valence-band top, (0/−2) lies 0.18 eV below the conduction-band bottom and the uncounted state at a charge of +2 misses being stable by 0.34 eV. The formation energy in mid-gap is then 1.01 eV, under the conditions of growth that favour the defect most."]}, "run_times": {"this_property": ["Our DFT code, r²SCAN single point, 2 runs (6 atoms): 8 s (4×4×4 k-mesh) and 14 s (245 k-points) on 4 vCPUs (AMD EPYC).", "Our DFT code, r²SCAN single point with band energies, 4 runs (6 atoms): from 8 s (4×4×4 k-mesh, bands at 10 k-points) to 18 s (4×4×4 k-mesh, bands at 132 k-points) on 4 vCPUs (AMD EPYC), summing to 46 s.", "Our DFT code, HSE06 single point with band energies (6 atoms, 4×4×4 k-mesh, bands at 2 k-points): 34 s on 16 vCPUs (AMD EPYC).", "Our DFT code, r²SCAN DFPT Γ-point phonons, permittivity and Born charges with their ground state (6 atoms, 4×4×4 k-mesh, further k-points of its own for the field's response): 16 s on 16 vCPUs (AMD EPYC).", "pydefect, finite-size charge corrections, 19 runs: 2 to 4 s each on 4 vCPUs, summing to 52 s.", "Its runs, timed or not, include those on the perfect crystal, and any on an element, but not those behind its hull of competing phases."]}}